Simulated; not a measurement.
{"formula": "Mn2NbO3(PO4)", "space_group": "Cm", "property": "relaxed structure and formation energy", "method": {"name": "r²SCAN+U (U = 1.7 eV on Mn)", "program": "dft", "known_error": "On oxides and halides with a U in our tests, it missed measured formation enthalpies by 0.03 eV per atom and volumes by 1% on average. Its competing phases and elements may have used any of our builds. Put on one zero, their energies agreed within 0.13 meV per atom in nine of ten, but about one magnetic run in fifty ended in another state."}, "notes": ["A learned potential took the relaxation's first steps, and DFT finished it. No distortion of lower symmetry was looked for, except any that an order of spins or orbitals brings, so the crystal may be unstable against one.", "The hull is built from a list of measured and predicted phases of these elements, in the same method. Most of those were relaxed by a learned potential and then loosely by DFT, which in a few left the potential's cell as it was.", "The energies of the metals with a U, and of O₂, F₂ and Cl₂, each have a shift that is fitted to measured formation enthalpies.", "A label such as O1 counts that element's sites, in the structure's order.", "The formation energy is relative to Mn's fitted energy, bcc Nb, black P (measured enthalpies usually start from red P or else from white P, which lies higher) and O₂'s fitted energy.", "Our list of phases has no other structure of this formula, so none was compared.", "Its gap is called direct or indirect in the zone of the magnetic cell, which is twice as large as the crystal's primitive cell and folds its bands.", "In our tests on oxides of divalent Mn or Ni, the gap in r²SCAN with a U was mostly too narrow, by up to 1.8 eV.", "r²SCAN+U can choose the wrong magnetic order, or give one to a crystal that really has none."], "structure": {"cell": {"a": 6.532, "b": 8.741, "c": 5.048, "beta": 102.16}, "sites": [["Mn", "4b", 0, 0.1947, 0], ["Nb", "2a", 0.2504, 0, 0.5853], ["P", "2a", 0.7302, 0, 0.3962], ["O", "2a", 0.1207, 0, 0.2209], ["O", "2a", 0.5364, 0, 0.529], ["O", "2a", 0.9209, 0, 0.6405], ["O", "4b", 0.2277, 0.3548, 0.2252], ["O", "4b", 0.2596, 0.1767, 0.7864]], "relaxed_in": "r²SCAN+U (U = 1.7 eV on Mn)", "before_relaxation": {"source": "a calculated one from the Open Quantum Materials Database", "space_group": "Cm", "cell": {"a": 6.587, "b": 8.779, "c": 4.865, "beta": 102.22}, "sites": [["Mn", "4b", 0, 0.196, 0], ["Nb", "2a", 0.2565, 0, 0.589], ["P", "2a", 0.7354, 0, 0.4004], ["O", "2a", 0.1227, 0, 0.2131], ["O", "2a", 0.542, 0, 0.5366], ["O", "2a", 0.9245, 0, 0.6553], ["O", "4b", 0.2323, 0.3545, 0.2241], ["O", "4b", 0.2569, 0.1813, 0.7853]]}}, "values": {"formation_energy_eV_per_atom": -2.576, "energy_above_hull_meV_per_atom": 31, "band_gap_eV": 3.03, "gap_is_direct": false, "least_direct_gap_eV": 3.14, "density_g_per_cm3": 4.08, "volume_Å3_per_atom": 12.81, "magnetic_order": "antiferromagnetic", "kind_of_order_is_decided_in_this_method": true, "net_moment_μB_per_formula_unit": 0.0, "dimensions_of_bonding": 3, "is_polar": true, "nearest_neighbours_Å": {"P–O": 1.53, "Nb–O": 1.84, "Mn–O": 2.04}, "neighbours": {"Mn": "6 O at 2.04 to 2.46 Å", "Nb": "5 O (4 at 1.84 to 1.95 and 1 at 2.23 Å) [NbO₅ trigonal bipyramid]", "P": "4 O (2 at 1.53, 1 at 1.55 and 1 at 1.56 Å)", "O1 and O5": "1 Nb at 1.84 to 1.86 Å and 2 Mn at 2.04 to 2.20 Å", "O2": "1 P at 1.55 Å and 1 Nb at 1.95 Å (P–O–Nb 163°)", "O3": "1 P at 1.56 Å, 1 Nb at 2.23 Å and 2 Mn at 2.46 Å", "O4": "1 P at 1.53 Å and 2 Mn at 2.18 and 2.34 Å"}, "shortest_distances_of_other_pairs_Å": {"Mn–Nb": 3.38, "Mn–Mn": 3.4}, "lowest_mixture_of_other_formulas": [{"formula": "Mn3(PO4)2", "space_group": "P2_1/c", "share_of_atoms": 0.591, "formation_energy_eV_per_atom": -2.431, "structure_is_from": "the Materials Project"}, {"formula": "MnNb2O6", "space_group": "Pbcn", "share_of_atoms": 0.409, "formation_energy_eV_per_atom": -2.861, "structure_is_from": "the Materials Project"}], "energy_above_that_mixture_meV_per_atom": 31}, "notes_on_the_results": {"notes": ["Through its 6 O, Mn shares edges with 3 Mn and 1 Nb, and corners with 2 Nb and 3 P. Through its 5 O, Nb shares edges with 2 Mn, and corners with 4 Mn and 2 P. Through its 4 O, P shares corners with 6 Mn and 2 Nb.", "Occupations of the d shells' natural orbitals, out of 1 for each spin, with U = 1.7 eV on Mn: Mn, majority 1.00 × 2, 0.99 × 2, 0.98 and minority 0.09, 0.06, 0.04, 0.03, 0.02."]}, "run_times": {"relaxation_and_ground_state": ["The learned potential PET-OMat, first guess at the structure, which DFT may not use (11 atoms): 9 s on 4 vCPUs (Intel Xeon).", "r²SCAN+U single point, 12 runs (spin-polarised): from 11 s (11 atoms, 80 k-points, light settings) to 29 s (22 atoms, 40 k-points, light settings) on 4 vCPUs (AMD EPYC), summing to 4.2 min.", "r²SCAN+U single point, 3 runs (spin-polarised): from 14 s (22 atoms, 40 k-points, light settings) to 29 s (22 atoms, 144 k-points) on 16 vCPUs (AMD EPYC), summing to 60 s.", "r²SCAN+U relaxation (11 atoms, 75 k-points, spin-polarised, 6 steps): 9 s on 16 vCPUs (AMD EPYC).", "r²SCAN+U single point with band energies, 3 runs (22 atoms, 144 k-points, spin-polarised): from 35 s (bands at 30 k-points) to 62 s (bands at 75 k-points) on 16 vCPUs (AMD EPYC), summing to 2.2 min.", "Together these used 72 vCPU-minutes."]}}